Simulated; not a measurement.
{"formula": "Ca2Fe2O5", "space_group": "Pnma", "property": "relaxed structure and ground state", "method": {"name": "r²SCAN+U (U = 2.5 eV on Fe)", "program": "dft", "in_general": "The crystal is relaxed with density functional theory in a plane-wave PAW code, using r²SCAN+U, with spin. That is r²SCAN, a meta-GGA functional, with Dudarev's U of 1.4 eV on Ti, 1 eV on V, 1 eV on Cr, 1.7 eV on Mn, 2.5 eV on Fe, 2.3 eV on Co, 2.4 eV on Ni, 2.7 eV on Mo and 3 eV on W. DFT starts from a learned potential's guess (PET-MAD or PET-OMat) where that lies near the starting structure, and from the starting structure too where the guess goes far. A few collinear magnetic orders are tried wherever a moment survives, and the relaxation keeps the starting symmetry unless such an order, or an order of the orbitals, lowers it. All this is at 0 K, for perfectly ordered crystals, without zero-point energy, spin–orbit coupling or long-range dispersion forces. Each U acts on the metal's d orbitals, made orthogonal to its neighbours' orbitals. Shinagawa et al. fitted the values to oxides' enthalpies and cathodes' voltages (2026, arXiv:2611.35542), and we refitted V's and Fe's to measured enthalpies, since theirs act on other orbitals and are too strong on these. With a U the d electrons can settle in several states. So where a magnetic ion's electrons have a choice of orbitals, or a magnet has little or no gap, the DFT code searches for the lowest state within the cell. Where its orbitals have less symmetry than the crystal, the atoms are free to follow. Bonding puts some charge into orbitals that are formally empty, most often under 0.4 of an electron for each orbital and spin, but up to about 0.75 in those that point at the anions around trivalent or tetravalent Mn or Ni. So a d shell's printed occupations add up to more than its ion's count, by about 0.3 for a divalent ion in an oxide, 1 for a trivalent one, 2 for a tetravalent one, and 2 to 4.5 where it is formally empty.", "caveats": ["The reference energies of O₂, F₂, Cl₂ and each metal with a U, and most values of U, were fitted to measured formation enthalpies, which may have included this crystal's.", "Iron's U was chosen here to suit measured enthalpies, one measured voltage and the measured band gap of Fe₂O₃."]}, "structure": {"cell": {"a": 5.449, "b": 14.689, "c": 5.593}, "sites": [["Ca", "8d", 0.0283, 0.1084, 0.4786], ["Fe", "4a", 0, 0, 0], ["Fe", "4c", 0.054, 0.25, 0.9362], ["O", "4c", 0.4002, 0.25, 0.8723], ["O", "8d", 0.0299, 0.6406, 0.9229], ["O", "8d", 0.2284, 0.5179, 0.2715]], "relaxed_in": "r²SCAN+U (U = 2.5 eV on Fe)", "starting_structure": "a measured one from the Crystallography Open Database", "before_relaxation": {"space_group": "Pnma", "cell": {"a": 5.425, "b": 14.784, "c": 5.593}, "sites": [["Ca", "8d", 0.0184, 0.1079, 0.4769], ["Fe", "4a", 0, 0, 0], ["Fe", "4c", 0.0538, 0.25, 0.9346], ["O", "4c", 0.4035, 0.25, 0.8797], ["O", "8d", 0.0267, 0.641, 0.9226], ["O", "8d", 0.2371, 0.5162, 0.2625]]}}, "values": {"volume_Å3_per_atom": 12.44, "density_g_per_cm3": 4.03, "formation_energy_eV_per_atom": -2.452, "band_gap_eV": 2.21, "least_direct_gap_eV": 2.32, "magnetic_order": "antiferromagnetic", "net_spin_moment_μB_per_formula_unit": 0.0, "largest_atomic_spin_moment_μB": 3.89}, "measured": ["Measured at 300 K: a = 5.425 Å, b = 14.784 Å and c = 5.593 Å (Kagomiya et al., Physical Chemistry Chemical Physics, 2017; COD 7229416). The relaxed volume is 0.2% smaller. In the measured cell, the relaxed fractional coordinates put every atom within 0.08 Å of its measured place."], "notes_on_the_results": {"notes": ["Relaxed Ca₂Fe₂O₅: space group Pnma, 36 atoms in the primitive cell, 12.44 Å³ per atom, 4.03 g/cm³", "Neighbours: Ca has 7 O (6 at 2.32 to 2.49 and 1 at 2.84 Å) [1 more O at 3.09 Å]. Fe1 has 6 O (2 at 1.97, 2 at 1.98 and 2 at 2.12 Å) [FeO₆ octahedron, angles 87 to 93°]. Fe2 has 4 O (2 at 1.85 and 2 at 1.92 Å) [FeO₄ tetrahedron, angles 105 to 121°]. O1 has 2 Fe at 1.92 Å (127° apart) and 2 Ca at 2.35 Å. O2 has 2 Fe at 1.85 and 2.12 Å and 2 Ca at 2.32 and 2.47 Å. O3 has 2 Fe at 1.97 and 1.98 Å (162° apart) and 4 Ca (3 at 2.38 to 2.49 and 1 at 2.84 Å). The shortest Ca–Fe distance is 3.03 Å, Ca–Ca 3.21 Å and Fe–Fe 3.43 Å.", "Formation energy: −2.452 eV per atom, from fcc Ca (space group Fm-3m), Fe's fitted energy and O₂'s fitted energy.", "Magnetism: antiferromagnetic, with no net moment. Spins are opposed in all of the Fe2–Fe2 pairs at 3.43 Å and in all of the Fe1–Fe2 pairs at 3.70 Å. The spins form alternating (120) layers, 2.2 Å apart. The pairs that O bridges at over 140° are Fe–O–Fe at 3.90 Å (162°), all opposed. The moments within atomic spheres, whose radii are about 0.4 of each atom's shortest bond and so grow with it, are Fe1 ±3.89, Fe2 ±3.68, O2 ±0.11 μB.", "This is the lowest state found from 38 collinear starts. On the structure relaxed from parallel spins, rougher runs with fewer k-points give the states these energies in meV per Fe, by the share of pairs that are opposed: this order (all of Fe2–Fe2 at 3.45 Å, all of Fe1–Fe2 at 3.71 Å, all of Fe1–Fe1 at 3.92 Å and none of Fe2–Fe2 at 7.42 Å), −225; all of Fe2–Fe2 at 3.45 Å, half of Fe1–Fe2 at 3.71 Å, all of Fe1–Fe1 at 3.92 Å and all of Fe2–Fe2 at 7.42 Å, −188; all of Fe2–Fe2 at 3.45 Å, half of Fe1–Fe2 at 3.71 Å, all of Fe1–Fe1 at 3.92 Å and none of Fe2–Fe2 at 7.42 Å, −188; parallel, 0. With each relaxed and with the full k-points, this state lies 234 meV per Fe below parallel spins. The list leaves out further states, from −181 up.", "Occupations of the d shells' natural orbitals, out of 1 for each spin, with U = 2.5 eV on Fe: Fe1, majority 1.00 × 3, 0.98 × 2 and minority 0.30, 0.25, 0.11, 0.10 × 2; Fe2, majority 1.00 × 2, 0.99 × 3 and minority 0.24, 0.23, 0.21, 0.14, 0.12.", "Band gap (r²SCAN+U): 2.21 eV, indirect, from the zone-boundary point k = (0, 0, 0.5) to the zone-boundary point k = (0.5, 0, 0). The least direct gap is 2.32 eV, at the zone-boundary point k = (0, 0, 0.5). Here k is in the reciprocal axes of the conventional cell."]}, "run_times": {"this_calculation": ["The learned potential PET-OMat, first guess at the structure, which DFT may not use (36 atoms): 10 s on 4 vCPUs (AMD EPYC).", "r²SCAN+U single point, 42 runs (spin-polarised): from 16 s to 1.8 min (both of those: 36 atoms, 32 k-points, light settings) on 16 vCPUs, summing to 30 min.", "r²SCAN+U single point, 2 runs (36 atoms): 35 s (32 k-points, light settings) and 55 s (18 k-points, spin-polarised) on 4 vCPUs (AMD EPYC).", "r²SCAN+U search for the lowest filling of the orbitals (36 atoms, 9 k-points, spin-polarised, light settings): 65 s on 4 vCPUs (AMD EPYC).", "r²SCAN+U relaxation, 2 runs (36 atoms, spin-polarised): 3.6 min (50 k-points, 6 steps) and 4.4 min (18 k-points, 8 steps) on 16 vCPUs.", "r²SCAN+U single point with band energies (36 atoms, 100 k-points, bands at 64 k-points, spin-polarised): 89 s on 16 vCPUs (AMD EPYC).", "r²SCAN+U single point with band energies, 2 runs (36 atoms, 100 k-points, spin-polarised): 12 s (bands at 19 k-points) and 13 s (bands at 21 k-points) on one H100 GPU.", "Together these used 11 vCPU-hours and 25 s of an H100."]}}